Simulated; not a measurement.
{"formula": "RbYO2", "space_group": "R-3m", "property": "point defect", "of": {"defect": "Y on Rb's site"}, "method": {"name": "HSE06 supercell at one k-point, with the atoms held where r²SCAN left them after a search in PBEsol, and corrected for its size", "program": "VASP 6.6.1, with our DFT code for the band gap and the permittivities, and pydefect 0.10.1 for the correction"}, "notes": ["Charges from +2 to 0 were calculated, in a supercell of 48 atoms whose images lie 9.7 Å apart. There, at one mean-value k-point, away from Γ, VASP relaxed 14 defect structures with PBEsol, and then, with r²SCAN, the best at each charge that the defect held. A relaxation stops, often at its first step in the second functional, once it is predicted to gain under 4 meV more in the first or 8 meV in the second, and that gain is counted. One that runs out of steps may have up to 50 meV left. The size correction (after Kumagai and Oba) uses a static permittivity of 9.9 to 16.1 by axis.", "Each charge's spin was chosen at a k-point that splits degenerate levels, and in PBEsol unless another came close there, so a higher one may be the true one. Only the nearest neighbours are listed, so longer bonds may be left out.", "The remaining notes are on the crystal's structure and ground state.", "The gap in r²SCAN is typically 20 to 30% too narrow, by our tests."], "caution": "Some of these results are doubtful; see the notes after them.", "structure": {"cell": {"a": 3.482, "c": 19.517}, "sites": [["Rb", "3a", 0, 0, 0], ["Y", "3b", 0, 0, 0.5], ["O", "6c", 0, 0, 0.2253]], "relaxed_in": "r²SCAN", "starting_structure": "a calculated one from the Materials Project"}, "values": {"host_band_gap_eV": 5.16, "stable_charges": null, "transition_levels": [{"charges": "+2/+1", "above_valence_band_eV": null, "below_conduction_band_eV": null}, {"charges": "+1/0", "above_valence_band_eV": null, "below_conduction_band_eV": null}]}, "ground_state": {"method": "r²SCAN", "program": "our DFT code", "energy_above_hull_meV_per_atom": 0, "magnetic_order": "none"}, "notes_on_the_results": {"notes": ["VASP then ran HSE06 on four of the defect's structures and on the perfect cell, with the atoms held. Those are the states that were stable in r²SCAN or might become so, and the hybrid hasn't tested any other charge. The valence-band top is the perfect cell's highest level, moved by r²SCAN's step from its k-point to the true top, and the gap of 5.2 eV is HSE06's by our DFT code.", "As the Fermi level rises through the gap, the defect's charge seems to go from +2 to +1, then 0. (+2/+1) isn't settled: at a charge of +1, the study in r²SCAN, with self-interaction taken out, traps its electron, and the hybrid binds it less than that study does, and by under 0.6 eV if at all, on a structure from that study. Whatever that state's energy, the charges +2 and 0 cross 4.73 eV above the valence-band top and 0.43 eV below the conduction-band bottom. (+1/0) isn't settled: at a charge of +1, the study in r²SCAN, with self-interaction taken out, traps its electron, and the hybrid binds it less than that study does, and by under 0.6 eV if at all, on a structure from that study. The charge of 0 may not be stable at all, since the state at a charge of +1 may lie lower. No negative state was found to be stable in the gap.", "Counting from the valence-band top, the study from r²SCAN's energies, in the same gap, has (+2/+1) at 4.24 eV; (+1/0) unsettled at 5.10 eV. That study's energy at a charge of +1 isn't plain r²SCAN's, whose self-interaction tends to spread a carrier. The trapped electron's energy is taken from its orbital, as calculated in the same structure without that carrier.", "At a charge of +2, it has 6 O at 2.24 to 2.92 Å and 6 Rb at 3.55 to 3.67 Å, where Rb had 6 O at 2.91 Å and 6 Rb at 3.48 Å. At a charge of 0, with two unpaired electrons and 59% of the atoms' spin on one Y, it has 6 O at 2.46 to 2.91 Å and 6 Rb at 3.42 to 3.61 Å, where Rb had 6 O at 2.91 Å and 6 Rb at 3.48 Å.", "With self-interaction taken out, the study in r²SCAN traps an electron 0.92 eV from the conduction-band bottom, at a charge of +1. Methods can differ by half an eV or more on such a carrier, even on one structure.", "No run was made at a negative charge, since the search stops where PBEsol shows no level of the defect's own for more electrons, so such a state isn't ruled out.", "These further numbers aren't settled. A state at a charge of +1 isn't counted, since a carrier is bound less than in r²SCAN with its self-interaction taken out. If it is counted, then by HSE06's own states, at +2, +1 and 0, (+2/+1) lies 0.52 eV below the conduction-band bottom, and (+1/0) lies 0.34 eV below the conduction-band bottom.", "HSE06 often makes so wide a gap too narrow, by a few tenths of an eV or, in the widest, by over 2 eV, so levels may lie further from one edge or both than is given, and one just inside the true gap may be missed.", "Another form of this crystal is 2 meV per atom lower, so this one may be unstable to a distortion that this supercell can't hold."], "on_the_method": {"known_error": "This sort of defect wasn't checked systematically, but donors' levels deeper than 0.1 eV were 0.3 eV from measured ones on average, and anion vacancies' 0.5 eV."}}, "run_times": {"this_property": ["Our DFT code, r²SCAN single point (4 atoms, 196 k-points): 5 s on 4 vCPUs (AMD EPYC).", "Our DFT code, HSE06 single point with band energies (4 atoms, 81 k-points, bands at 2 k-points): 13 s on 16 vCPUs (AMD EPYC).", "Our DFT code, r²SCAN single point with band energies (4 atoms, 432 k-points, bands at 4 k-points): 6 s on 4 vCPUs (AMD EPYC).", "Our DFT code, r²SCAN DFPT Γ-point phonons, permittivity and Born charges with their ground state (4 atoms, 196 k-points, further k-points of its own for the field's response): 11 s on 4 vCPUs (AMD EPYC 9R45).", "pydefect, finite-size charge corrections, 21 runs: 2 to 3 s each on 4 vCPUs, summing to 51 s.", "Its runs, timed or not, include those on the perfect crystal, and the semilocal search for the defect's structures."]}}